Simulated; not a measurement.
{"formula": "MnNb2O6", "space_group": "Pbcn", "property": "the electronic and static permittivities, Born charges and optical vibrations at Γ", "method": {"name": "the dielectric response, starting from the crystal as relaxed in PBE0", "program": "our DFT code", "run_in": "PBE0", "as_run": ["Our DFT code calculated the response to a field and the vibrations at Γ by perturbation theory in PBE0, for the relaxed crystal, in its magnetic order. The force constants come from a coarser k-mesh than usual, on which soft polar vibrations come out too soft."], "by_quantity": ["birefringence: PBE0, of the electrons alone, at long wavelengths; in size", "refractive index: PBE0, of the electrons alone, at long wavelengths"], "in_general": "Perturbation theory gives the electronic permittivity and, except in most magnets, the Born charges. Where it can't take the ground state's functional, another stands in. Harmonic vibrations give the ions' part. Against measurements, r²SCAN's electronic permittivity was typically 5% off (HSE06's 2%), at worst 31% high or 66% low, and the top frequency 3%. Across 120 crystals, r²SCAN's static permittivity was typically 4% off below 20, and 21% above. Our DFT code gives the electrons' response and force constants. A repeat uses VASP. Our own scripts take slopes where runs give only forces or Berry phases, impose symmetry and sum rules, find the modes, and apply Gonze and Lee's formulas."}, "notes": ["Our DFT code calculated the response to a field and the vibrations at Γ by perturbation theory in PBE0, for the relaxed crystal, in its magnetic order. The force constants come from a coarser k-mesh than usual, on which soft polar vibrations come out too soft."], "values": {"electronic_permittivity": 4.7, "static_permittivity": 23.2, "refractive_index": 2.167, "birefringence": 0.108, "lowest_optical_vibration_at_Γ_in_cm⁻¹": 65, "highest_vibration_at_Γ_without_the_longitudinal_shift_in_cm⁻¹": 900, "highest_vibration_at_Γ_with_the_longitudinal_shift_in_cm⁻¹": 903}, "structure": {"cell": {"a": 14.447, "b": 5.784, "c": 5.066}, "sites": [["Mn", "4c", 0, 0.1774, 0.25], ["Nb", "8d", 0.1624, 0.3192, 0.7595], ["O", "8d", 0.0822, 0.1196, 0.9025], ["O", "8d", 0.0998, 0.4008, 0.4411], ["O", "8d", 0.2444, 0.371, 0.0879]], "relaxed_in": "PBE0", "starting_structure": "a measured one from the Crystallography Open Database"}, "notes_on_the_results": {"notes": ["Electronic permittivity ε∞, with the ions held: 4.66 along a, 4.48 along b and 4.95 along c, with a mean of 4.70. Well below the gap and above the vibrations, the mean gives a refractive index of 2.167, and the birefringence is 0.108.", "Born charges in e, as means over directions: Mn +2.88 (principal values +2.58, +2.60 and +3.47), Nb +6.07 (principal values +5.15, +6.01 and +7.05), O1 −2.27 (principal values −4.14, −1.51 and −1.14), O2 −2.56 (principal values −4.19, −2.34 and −1.15), O3 −2.69 (principal values −4.69, −2.40 and −0.97).", "Static permittivity, with the ions free and the cell held: 18.4 along a, 20.4 along b and 30.7 along c, with a mean of 23.2. Of the 18.5 that the ions add to the mean, 5.64 comes from the vibration at 226 cm⁻¹ (kinetic energy 71% O, 17% Nb and 12% Mn), 1.69 from that at 247 cm⁻¹ (53% Nb and 46% O) and 1.57 from that at 189 cm⁻¹ (53% Mn, 28% Nb and 19% O). The lowest vibration that adds 0.1 or more is at 125 cm⁻¹ (65% Nb and 31% Mn), and adds 0.13. The polar vibrations' mean frequency, weighted by what each adds and taken over inverse squares, is 231 cm⁻¹.", "Optical vibrations at Γ, without the longitudinal shift, run from 65 to 900 cm⁻¹, and number 105. The lowest one's kinetic energy is 70% Nb and 29% O, and the highest one's 85% O and 15% Nb. With the field that a long polar wave brings, the highest frequency in any direction is 903 cm⁻¹."]}, "run_times": {"this_calculation": ["Our DFT code, PBE0 DFPT Γ-point phonons with their ground state (36 atoms, 12 k-points, spin-polarised): 2.3 h on 32 vCPUs (Intel Xeon).", "Our DFT code, PBE0 single point (36 atoms, 12 k-points, spin-polarised): 1.8 min on 16 vCPUs (AMD EPYC).", "Our DFT code, PBE0 DFPT permittivity and Born charges with their ground state (36 atoms, 12 k-points, spin-polarised): 17 min on 32 vCPUs (AMD EPYC).", "Together these used 83 vCPU-hours."]}}